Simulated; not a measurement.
{"formula": "La4MgZn2Al", "space_group": "R-3m", "property": "relaxed structure and formation energy", "method": {"name": "r²SCAN", "program": "dft", "known_error": "On alloys and other crystals with few anions or none in our tests, it missed measured formation enthalpies by 0.05 eV per atom and volumes by 1.5% on average. Its competing phases and elements may have used any of our builds. Put on one zero, their energies agreed within 0.13 meV per atom in nine of ten, but about one magnetic run in fifty ended in another state."}, "notes": ["A learned potential took the relaxation's first steps, and DFT finished it. No distortion of lower symmetry was looked for, except any that an order of spins or orbitals brings, so the crystal may be unstable against one.", "The hull is built from a list of measured and predicted phases of these elements, in the same method. Most of those were relaxed by a learned potential and then loosely by DFT, which in a few left the potential's cell as it was.", "The states at the Fermi level are averaged over about 0.1 eV.", "A label such as La1 counts that element's sites, in the structure's order.", "Our list of phases has no other structure of this formula, so none was compared."], "values": {"formation_energy_eV_per_atom": -0.27, "energy_above_hull_meV_per_atom": 44, "cohesive_energy_eV_per_atom": 3.27, "band_gap_eV": 0.0, "states_at_fermi_level_per_eV_per_atom": 1.08, "unenhanced_sommerfeld_coefficient_mJ_per_K2_per_mol_of_atoms": 2.54, "density_g_per_cm3": 5.46, "volume_Å3_per_atom": 28.06, "magnetic_order": "none", "dimensions_of_bonding": 3, "is_polar": false, "nearest_neighbours_Å": {"La–Al": 3.21, "La–Zn": 3.23, "La–Mg": 3.35}, "neighbours": {"La1": "3 Al at 3.28 Å, 4 Zn (1 at 3.40 and 3 at 3.42 Å), 1 Mg at 3.43 Å and 6 La (3 at 3.71 and 3 at 3.82 Å)", "La2": "1 Al at 3.21 Å, 4 Zn (3 at 3.23 and 1 at 3.26 Å), 3 Mg at 3.35 Å and 6 La (3 at 3.82 and 3 at 3.96 Å)", "Mg": "8 La (6 at 3.35 and 2 at 3.43 Å)", "Zn": "8 La at 3.23 to 3.42 Å", "Al": "8 La (2 at 3.21 and 6 at 3.28 Å) [cube]"}, "shortest_distances_of_other_pairs_Å": {"Mg–Zn": 3.73, "Zn–Al": 3.93}, "lowest_mixture_of_other_formulas": [{"formula": "La2MgZn", "space_group": "P4/mmm", "share_of_atoms": 0.5, "formation_energy_eV_per_atom": -0.231, "structure_is_from": "Alexandria"}, {"formula": "LaAl", "space_group": "Cmcm", "share_of_atoms": 0.25, "formation_energy_eV_per_atom": -0.466, "structure_is_from": "the Materials Project"}, {"formula": "LaZn", "space_group": "Pm-3m", "share_of_atoms": 0.25, "formation_energy_eV_per_atom": -0.329, "structure_is_from": "the Materials Project"}], "energy_above_that_mixture_meV_per_atom": 44}, "structure": {"cell": {"a": 5.407, "c": 26.598}, "sites": [["La", "6c", 0, 0, 0.1289], ["La", "6c", 0, 0, 0.3791], ["Mg", "3a", 0, 0, 0], ["Zn", "6c", 0, 0, 0.2566], ["Al", "3b", 0, 0, 0.5]], "relaxed_in": "r²SCAN", "before_relaxation": {"source": "a calculated one from the Alexandria database", "space_group": "R-3m", "cell": {"a": 5.396, "c": 26.543}, "sites": [["La", "6c", 0, 0, 0.1285], ["La", "6c", 0, 0, 0.3788], ["Mg", "3a", 0, 0, 0], ["Zn", "6c", 0, 0, 0.2552], ["Al", "3b", 0, 0, 0.5]]}}, "notes_on_the_results": {"notes": ["The formation energy is relative to double hcp La, hcp Mg, hcp Zn and fcc Al.", "No lower state came from starting with parallel or opposed spins."]}, "run_times": {"relaxation_and_ground_state": ["The learned potential PET-MAD, first guess at the structure, which DFT may not use (8 atoms): 10 s on 4 vCPUs (AMD EPYC).", "r²SCAN single point, 9 runs (8 atoms): from 11 s (196 k-points, light settings) to 31 s (196 k-points, spin-polarised, light settings) on 4 vCPUs (AMD EPYC), summing to 3.4 min.", "r²SCAN single point, 2 runs (16 atoms, 98 k-points, spin-polarised, light settings): 10 s each on 16 vCPUs (AMD EPYC).", "r²SCAN relaxation (8 atoms, 196 k-points, 6 steps): 18 s on 16 vCPUs (AMD EPYC).", "r²SCAN single point with band energies (8 atoms, 242 k-points, bands at 98 k-points): 10 s on 16 vCPUs (AMD EPYC).", "Together these used 27 vCPU-minutes."]}}